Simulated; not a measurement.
{"formula": "CaY2Ni4Al2", "space_group": "C2/m", "property": "Bader charges", "method": {"name": "r²SCAN, with Bader's analysis of the density", "program": "our DFT code", "known_error": "In our tests on over 100 crystals, our DFT code's and VASP's mean charges of an element differed by 0.01 e in the median, and by about 0.3 e at most, in perchlorates, where our DFT code's match a calculation with all the electrons."}, "notes": ["A Bader charge is not an oxidation state: in a salt it's usually smaller, and in an alloy it also counts how the atoms share the space.", "Our own script averages the atoms' charges, and gives any maximum of the density on a bond between two like atoms of a non-metal or metalloid to those atoms.", "Electrons between the atoms, as in an electride, count as an atom's unless the density has a maximum there."], "structure": {"cell": {"a": 10.158, "b": 4.057, "c": 8.062, "beta": 98.46}, "sites": [["Ca", "2a", 0, 0, 0], ["Y", "4i", 0.3774, 0, 0.62], ["Ni", "4i", 0.0894, 0, 0.6284], ["Ni", "4i", 0.2589, 0, 0.9119], ["Al", "4i", 0.3203, 0, 0.2172]], "relaxed_in": "r²SCAN", "starting_structure": "a calculated one from the Open Quantum Materials Database"}, "values": {"mean_charges_e": {"Ca": 1.36, "Y": 1.53, "Ni": -1.63, "Al": 1.04}, "mean_basin_volumes_Å3": {"Ca": 14.2, "Y": 16.8, "Ni": 22.6, "Al": 13.1}}, "ground_state": {"method": "r²SCAN", "program": "our DFT code", "energy_above_hull_meV_per_atom": 27, "magnetic_order": "none"}, "run_times": {"this_property": ["Our DFT code, r²SCAN single point with Bader charges (9 atoms, 576 k-points): 20 s on 16 vCPUs (AMD EPYC)."]}}